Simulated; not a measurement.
{"formula": "AgMgPt2O6", "space_group": "Cmmm", "property": "band gap and magnetic moments under pressure", "method": {"name": "r²SCAN, from cells of slightly less and more volume with the shape and atoms relaxed, at 0 K", "program": "dft", "known_error": "In our tests of r²SCAN on nine mostly stiff crystals without moments, the gap's dE/d ln V was on average 1.0 eV from the measured one and its dE/dP 7 meV per GPa, though a soft crystal's error per GPa can be many times that, and those tests say nothing of a magnet's slopes."}, "notes": ["The slopes leave out spin–orbit coupling, which can change them.", "The remaining notes are on the crystal's structure and ground state.", "r²SCAN can choose the wrong magnetic order, or give one to a crystal that really has none."], "caution": "Some of these results are doubtful; see the notes after them.", "structure": {"cell": {"a": 7.218, "b": 10.057, "c": 3.171}, "sites": [["Ag", "2a", 0, 0, 0], ["Mg", "2b", 0.5, 0, 0], ["Pt", "4f", 0.25, 0.25, 0.5], ["O", "4j", 0, 0.3477, 0.5], ["O", "8p", 0.2221, 0.1292, 0]], "relaxed_in": "r²SCAN", "starting_structure": "a calculated one, made by putting other elements into a structure from the Materials Project or the Crystallography Open Database and relaxing it with the learned potential PET-OMat"}, "values": {"gap_slope_with_pressure_meV_per_GPa": 1.2, "gap_slope_with_log_volume_eV": -0.23, "least_direct_gap_slope_with_log_volume_eV": -0.83, "log_moment_slope_with_log_volume": 0.02, "hydrostatic_bulk_modulus_GPa": 185}, "ground_state": {"method": "r²SCAN", "program": "dft", "energy_above_hull_meV_per_atom": 40, "band_gap_eV": 0.46, "band_gap_with_spin_orbit_eV": 0.48, "magnetic_order": "antiferromagnetic"}, "notes_on_the_results": {"notes": ["With 2% less and more volume (steps of 0.02 in ln V), and the shape and atoms relaxed, in the same magnetic order, the pressure changes by +3.87 and −3.54 GPa, which is a bulk modulus of 185 GPa. Each 1% of volume changes a by 0.32%, b by 0.37% and c by 0.30%.", "The r²SCAN gap changes by +4 meV when squeezed and by −5 meV when stretched, so dE/d ln V is −0.23 eV and dE/dP is 1.2 meV per GPa.", "The least direct gap changes by +17 meV when squeezed and by −17 meV when stretched, so its dE/d ln V is −0.83 eV and its dE/dP is 4.5 meV per GPa.", "The integral of the spin density's size, which is 0.11 μB per atom, changes by −0.05% when squeezed and by +0.03% when stretched, so d ln m/d ln V is 0.02.", "A slope of under 1 eV in the volume is within the method's error, so even its sign is unsure.", "The remaining notes are on the crystal's structure and ground state.", "Without a U, the gap in r²SCAN of a compound with moments on an open d shell can be several times too narrow."]}, "run_times": {"this_property": ["r²SCAN relaxation in a fixed cell, 6 runs (20 atoms, 192 k-points, spin-polarised): from 19 s (1 step) to 32 s (4 steps) on 16 vCPUs (AMD EPYC), summing to 2.7 min.", "r²SCAN single point with band energies, 3 runs (20 atoms, 192 k-points, bands at 48 k-points, spin-polarised): 20 to 22 s each on 16 vCPUs (AMD EPYC), summing to 62 s.", "Together these used 59 vCPU-minutes."]}}